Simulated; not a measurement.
{"formula": "Ca2CoIrO6", "space_group": "P-1", "property": "orbital make-up of the electronic states", "method": {"name": "r²SCAN+U (U = 2.3 eV on Co), with Löwdin's projections of the states", "program": "our DFT code", "known_error": "In our tests on eleven compounds of Cr to Ni, VASP's U, which acts on other orbitals than our DFT code's, gave the d states 1 to 9 points more of the valence edge, in one made the lowest empty state another band's, and moved the d states' centre up by up to 0.4 eV and the anion's p down by up to 0.6 in the five where those were compared, while another choice of orbitals often changes a share by 10 to 60% of itself."}, "notes": ["Our DFT code projects the states on free atoms' orbitals, made orthogonal by Löwdin's method, and our own script averages over energy, so counts and shares are approximate.", "A shell's centre is the mean energy of the middle 80% of its filled states, over all its element's atoms, and its marks are the means around their 10% and 90% points. Its count includes its share of the bonds, so a formally empty shell has one too.", "What a shell has below the lowest energy that is counted, as in the 2s bands of N, O and F, is left out, so its count can be short.", "Energies are from the valence-band top, and states are counted down to −12 eV. A shell may have gaps between its marks, so its centre is a mean and needn't be a level. Weight in a distant band can pull a mark far out, and the centre too.", "The U lowers the filled states of the shell that it acts on and raises the empty ones, so these figures depend on its size.", "The shares of the highest filled and the lowest empty state are means over any states that are degenerate with them. Those within 0.3 eV can differ, since a flatter band nearby can outweigh that state.", "The rest of the states lies in shells that aren't named, such as most elements' outer s, or in no orbital, as between the atoms. Most metals' empty p shells aren't projected on, so their neighbours' counts and shares take in part of that weight.", "The empty d shell of Ca is projected on for the shares, and not for the counts.", "The d shell of Ca is wide enough to take in part of the neighbours' states, so its weight in the filled states can be too high.", "These states are calculated without spin–orbit coupling, which would split Ir 5d.", "The remaining notes are on the crystal's structure and ground state.", "The crystal's structure is within 0.1 Å of space group C2/m.", "With spin–orbit coupling a gap in r²SCAN+U is usually too narrow, so it needn't be nearer the real one than the gap without.", "The magnetic orders were compared without spin–orbit coupling, which is strong on Ir, and can change which is lowest.", "r²SCAN+U can choose the wrong magnetic order, or give one to a crystal that really has none.", "With a U, an order of the d orbitals can distort a crystal far more than it really does."], "caution": "The crystal's structure or ground state is in some doubt; see the notes after the results.", "structure": {"cell": {"a": 5.422, "b": 5.446, "c": 5.488, "alpha": 90.52, "beta": 119.33, "gamma": 119.76}, "sites": [["Ca", "2i", 0.4819, 0.2475, 0.7315], ["Co", "1a", 0, 0, 0], ["Ir", "1g", 0, 0.5, 0.5], ["O", "2i", 0.0086, 0.8002, 0.3152], ["O", "2i", 0.1051, 0.7426, 0.8406], ["O", "2i", 0.4862, 0.6859, 0.6819]], "relaxed_in": "r²SCAN+U (U = 2.3 eV on Co)", "starting_structure": "a calculated one from the Alexandria database"}, "values": {"filled_shells": {"Co 3d": {"electrons_per_atom": 7.1, "centre_eV": -2.87, "lower_mark_eV": -5.6, "upper_mark_eV": -0.4}, "Ir 5d": {"electrons_per_atom": 6.1, "centre_eV": -5.18, "lower_mark_eV": -7.0, "upper_mark_eV": -0.5}, "O 2p": {"electrons_per_atom": 5.1, "centre_eV": -3.15, "lower_mark_eV": -6.4, "upper_mark_eV": -0.9}}, "shares_within_0.3_eV_of_the_valence_band_top_percent": {"O 2p": 47, "Co 3d": 28, "Ir 5d": 20, "Ca 3d": 2, "the rest": 2}, "shares_within_0.3_eV_of_the_conduction_band_bottom_percent": {"Ir 5d": 48, "O 2p": 42, "Co 3d": 3, "Ca 3d": 3, "the rest": 3}, "shares_of_the_highest_filled_state_percent": {"O 2p": 41, "Co 3d": 33, "Ir 5d": 22, "Ca 3d": 2, "the rest": 2}, "shares_of_the_lowest_empty_state_percent": {"Ir 5d": 53, "O 2p": 39, "Ca 3d": 2, "the rest": 6}}, "ground_state": {"method": "r²SCAN+U", "program": "our DFT code", "energy_above_hull_meV_per_atom": 33, "magnetic_order": "antiferromagnetic"}, "notes_on_the_results": {"notes": ["The remaining notes are on the crystal's structure and ground state.", "The crystal's relaxation began in space group C2/m with 10 atoms in the primitive cell, and didn't keep that symmetry.", "Another structure of this formula, one from the Materials Project in space group P2_1/c, lies 26 meV per atom below the crystal.", "The electrons with a U may settle in several states, and this is the lowest that a search found in this cell.", "The crystal has moments on Ir, which has no U, and in our tests on such compounds the gap in r²SCAN+U was typically a third of HSE06's."]}, "run_times": {"this_property": ["Our DFT code, r²SCAN+U single point with density of states, 2 runs (20 atoms, 144 k-points, 700-point k-mesh for the density of states, spin-polarised): 2.8 min each on 16 vCPUs (AMD EPYC).", "Of these, the runs added for the analysis of the shells (methods run: r²SCAN+U) used 44 vCPU-minutes.", "Of these, the runs added for the analysis of the band edges (methods run: r²SCAN+U) used 44 vCPU-minutes.", "A calculation may also rest on runs that weren't added for it."]}}